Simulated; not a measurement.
{"material": "amorphous SiO₂/largely crystalline HfO₂ with an oxide layer of 50% Nb and 50% Tb", "family": "dipole layers between amorphous silica and largely crystalline hafnia", "design": {"dopant": "Nb", "codopant": "Tb", "share": 50}, "added_cations_1e14_per_cm2": {"Nb": 3.63, "Tb": 3.63}, "method": "Learned potentials made this structure. NEP89 quenched the two films, and PET-MAD relaxed them, and then, with every mass set to 25 u, melted the middle of the stack at 5000 K, held it at 3200 K for 4.5 ps, cooled it to 1400 K in 9 ps and then to 100 K, and relaxed it. r²SCAN in our DFT code at 500 eV (PAW, Γ point, dipole correction) then relaxed it for up to 12 steps, towards 0.12 eV/Å. Atoms tagged 0 stayed where the potentials put them, and those tagged 2 moved as one body. The undoped stacks' and crystalline oxides' values were calculated beforehand in our DFT code, with the same PAW files. A threshold shift is the vacuum step of a blank, which is the same stack with a layer of HfO₂, less this stack's. The learned potential is poor for open 4f shells, so it melted Y in place of Tb, and only the DFT relaxation tells the two apart. There Tb is trivalent, with its 4f electrons held in the core, so their levels are left out of the gap.", "check_against_measurements": "This method missed its check: for six elements, differences between mean shifts were 0.32 V off, where 0.25 was allowed and predicting no change gives 0.44. That supports a large change's direction, and not its size. The other quantities are unchecked. No measured shift was compared for Nb. No measured shift was compared for Tb.", "limits": "There is no silicon channel, gate metal or fixed charge, and the layer was put at the interface by hand. The potentials have no explicit long-range electrostatics. PET-MAD's energies favour large dipoles more than r²SCAN's do, so it probably exaggerates differences between layers. The slab's free faces can set its gap. The melt's height is fixed by an assumed volume for each oxide, which the added thickness mostly repeats.", "note": "This is one small glass. Its step scatters from glass to glass by 0.6 to 1.2 V, depending on the layer, so only the mean of many is a prediction. A state's shares are as our DFT code divides it among the atoms, and another division would give other shares.", "caution": "Some of these results are doubtful; see the notes after them.", "zero_of_the_shifts": "The blank only adds HfO₂ to HfO₂, which should shift nothing, yet its vacuum step lies 0.26 ± 0.05 V from that of the stack with no layer, for an unknown cause. So the zero of these shifts is unsure by about that much, and those from the blank were mostly more negative than the measured ones. This layer's mean shift is negative from the blank and positive from the stack with no layer, so the calculation doesn't show which way it moves a threshold.", "threshold_shift_of_all_cells_V": {"mean": -0.138, "standard_error": 0.072, "cells": 128, "mean_from_the_stack_with_no_layer": 0.127}, "r2SCAN": {"vacuum_step_hafnia_less_silica_eV": -1.846, "slab_gap_eV": 3.165, "highest_filled_state_shares": {"O": 0.95, "Si": 0.04, "Hf": 0.0, "Tb": 0.0, "Nb": 0.01}, "lowest_empty_state_shares": {"O": 0.33, "Si": 0.0, "Hf": 0.06, "Tb": 0.02, "Nb": 0.6}, "threshold_shift_V": 0.229, "largest_force_left_eV_per_angstrom": 0.889, "dopants": {"Nb": {"effective_coordination_number": 4.63, "oxygen_bond_angstrom": 1.935, "share_of_its_oxygens_on_Si": 0.21, "share_of_its_oxygens_on_Hf": 0.47}, "Tb": {"effective_coordination_number": 5.71, "oxygen_bond_angstrom": 2.264, "share_of_its_oxygens_on_Si": 0.3, "share_of_its_oxygens_on_Hf": 0.45}}, "Si_O_Si_bridges": 45, "oxygens_on_one_Si": 7, "O_O_bonds": 0}, "structure_from_the_learned_potentials": {"cell_angstrom": [10.5, 10.5, 29.0], "elements": "O O O O Si O Si O O O O O Si O O Si Si Si O Si Si O O O Si O Si O O Si O O O Si O O O O O Si Si O O Si O O O O O Si Si O O O O O O Si Si O Si O O O Si Si O O Si O O Si O O Hf Hf O O O O O O O O O Hf Hf O Hf O Hf Hf Hf Hf O O Hf O Hf O O O O O O O O Hf Hf O Hf Hf Hf O O O Hf O O O O O O Hf O Hf O O O O O O Hf Hf O O O Hf O O O O Hf Hf O O Tb Nb O O O Nb O O O O Nb O Tb O Tb O O Tb Nb O O O", "tags": "101100001101111010111001000011101101111100010001011101000000111001010010112112121122211212111222212212111212222211222221211211111212212111122212111111111111111111111111", "positions_angstrom": [[4.228, 8.623, 9.748], [8.443, 6.073, 7.544], [4.129, 5.477, 12.508], [5.426, 10.477, 11.642], [9.724, 2.888, 8.025], [2.887, 0.908, 7.73], [4.263, 3.494, 6.697], [10.034, 6.24, 5.534], [0.797, 8.944, 9.877], [1.027, 7.603, 12.179], [4.219, 4.968, 6.031], [7.925, 5.72, 9.918], [3.512, 1.794, 8.976], [4.859, 6.125, 10.074], [0.267, 6.824, 14.576], [7.697, 0.242, 5.555], [1.579, 2.37, 11.382], [8.454, 5.959, 5.911], [7.16, 1.988, 10.986], [3.698, 3.886, 12.513], [5.276, 6.212, 11.619], [3.634, 6.554, 7.892], [2.22, 6.694, 5.728], [1.724, 1.65, 12.884], [1.938, 1.7, 6.643], [7.77, 4.581, 5.32], [6.352, 8.117, 5.814], [4.83, 7.526, 5.67], [6.505, 5.285, 12.014], [5.62, 1.586, 11.092], [8.74, 3.958, 11.639], [3.028, 2.708, 5.941], [8.918, 8.825, 8.691], [9.224, 5.735, 8.946], [8.655, 2.882, 6.838], [8.961, 2.157, 9.302], [5.759, 7.869, 11.764], [1.557, 9.055, 14.505], [2.42, 1.697, 10.166], [8.858, 2.412, 11.003], [7.491, 9.409, 8.198], [9.236, 10.458, 5.111], [0.541, 7.594, 7.629], [0.948, 7.456, 10.591], [6.641, 9.567, 5.082], [3.904, 3.24, 8.29], [10.012, 4.357, 8.66], [6.71, 9.517, 9.639], [6.643, 8.289, 7.397], [3.742, 7.077, 9.4], [8.033, 5.379, 11.486], [5.311, 1.872, 16.066], [7.672, 0.173, 7.189], [0.057, 2.414, 11.025], [0.144, 10.117, 7.396], [0.609, 8.67, 5.227], [5.844, 3.1, 6.526], [0.024, 8.908, 8.477], [0.727, 7.261, 6.028], [7.322, 1.73, 5.003], [0.526, 8.201, 13.626], [2.346, 3.805, 11.606], [2.342, 6.816, 10.118], [1.306, 0.767, 5.471], [0.179, 10.134, 5.766], [5.481, 9.169, 10.643], [0.671, 2.4, 7.444], [8.665, 6.458, 12.51], [3.73, 6.478, 6.295], [7.495, 7.1, 5.268], [4.927, 1.354, 9.621], [7.357, 3.101, 5.909], [10.214, 5.313, 20.372], [2.475, 10.46, 18.098], [7.424, 7.079, 23.569], [1.094, 3.648, 19.904], [7.676, 7.143, 18.064], [8.572, 1.829, 23.997], [10.395, 1.767, 20.35], [8.898, 3.58, 22.184], [7.54, 1.856, 19.89], [10.329, 8.968, 20.238], [3.322, 5.325, 23.995], [0.924, 3.576, 21.991], [0.885, 8.828, 23.95], [1.167, 0.125, 19.808], [8.919, 1.836, 18.493], [8.573, 8.827, 23.997], [6.124, 3.613, 19.846], [6.172, 3.581, 21.985], [3.756, 8.76, 18.388], [3.657, 1.739, 17.819], [1.264, 6.969, 19.976], [7.424, 3.579, 23.571], [3.328, 8.832, 23.994], [6.131, 8.83, 23.938], [4.764, 8.831, 22.464], [3.23, 3.537, 14.043], [10.015, 8.829, 22.475], [3.327, 1.829, 23.993], [7.516, 5.34, 19.943], [3.643, 3.579, 22.176], [4.975, 0.107, 18.217], [9.658, 8.994, 13.37], [2.369, 8.672, 19.887], [3.648, 7.08, 22.184], [9.422, 5.628, 16.58], [4.763, 1.831, 22.464], [7.427, 0.078, 23.57], [0.883, 1.83, 23.952], [10.015, 1.83, 22.476], [2.177, 3.578, 23.574], [6.328, 0.05, 19.893], [5.057, 3.237, 18.113], [8.896, 7.082, 22.179], [6.127, 5.33, 23.941], [2.177, 7.079, 23.575], [6.174, 7.078, 21.983], [0.926, 7.082, 21.99], [5.066, 5.286, 20.398], [3.647, 0.082, 22.177], [7.473, 7.112, 14.948], [7.696, 10.356, 18.24], [2.182, 0.078, 23.576], [10.419, 1.218, 15.099], [6.311, 7.028, 19.885], [5.952, 5.009, 16.077], [10.133, 3.53, 18.458], [5.065, 1.798, 20.373], [0.879, 5.333, 23.942], [5.017, 7.113, 18.294], [8.569, 5.332, 23.994], [4.761, 5.328, 22.466], [6.298, 6.962, 16.559], [6.131, 1.832, 23.938], [4.966, 8.886, 20.242], [2.331, 2.157, 19.308], [9.018, 5.299, 18.581], [9.883, 8.706, 16.738], [8.9, 0.079, 22.185], [0.926, 0.078, 21.995], [6.175, 0.078, 21.984], [9.061, 8.823, 18.579], [10.011, 5.332, 22.47], [4.765, 2.729, 11.958], [2.213, 5.295, 19.72], [7.691, 8.446, 13.329], [8.687, 1.576, 14.42], [2.368, 1.818, 16.191], [8.021, 1.747, 16.589], [7.542, 0.062, 14.457], [6.52, 3.281, 16.445], [10.289, 0.254, 18.309], [2.146, 7.968, 17.246], [1.628, 5.318, 16.697], [7.511, 8.732, 20.094], [1.626, 2.589, 14.538], [10.246, 6.589, 9.916], [6.45, 0.007, 16.401], [5.359, 8.659, 16.226], [1.024, 10.092, 16.306], [10.374, 6.954, 18.508], [8.915, 1.632, 12.614], [9.042, 5.32, 14.467], [0.702, 6.77, 16.536], [7.562, 3.733, 18.055], [7.746, 3.342, 14.738], [0.269, 3.77, 14.417]]}, "structure_after_r2SCAN": {"cell_angstrom": [10.5, 10.5, 29.0], "elements": "O O O O Si O Si O O O O O Si O O Si Si Si O Si Si O O O Si O Si O O Si O O O Si O O O O O Si Si O O Si O O O O O Si Si O O O O O O Si Si O Si O O O Si Si O O Si O O Si O O Hf Hf O O O O O O O O O Hf Hf O Hf O Hf Hf Hf Hf O O Hf O Hf O O O O O O O O Hf Hf O Hf Hf Hf O O O Hf O O O O O O Hf O Hf O O O O O O Hf Hf O O O Hf O O O O Hf Hf O O Tb Nb O O O Nb O O O O Nb O Tb O Tb O O Tb Nb O O O", "tags": "101100001101111010111001000011101101111100010001011101000000111001010010112112121122211212111222212212111212222211222221211211111212212111122212111111111111111111111111", "positions_angstrom": [[4.236, 8.516, 9.79], [8.443, 6.073, 7.544], [4.216, 5.374, 12.571], [5.328, 10.436, 11.589], [9.724, 2.888, 8.025], [2.887, 0.908, 7.73], [4.263, 3.494, 6.697], [10.034, 6.24, 5.534], [0.804, 8.878, 9.882], [1.066, 7.342, 12.084], [4.219, 4.968, 6.031], [7.867, 5.446, 9.823], [3.52, 1.787, 8.962], [4.849, 6.008, 10.109], [0.433, 5.898, 14.277], [7.697, 0.242, 5.555], [1.638, 2.308, 11.418], [8.454, 5.959, 5.911], [7.188, 1.801, 10.868], [3.778, 3.773, 12.511], [5.293, 6.162, 11.643], [3.634, 6.554, 7.892], [2.22, 6.694, 5.728], [1.916, 1.489, 12.852], [1.938, 1.7, 6.643], [7.77, 4.581, 5.32], [6.352, 8.117, 5.814], [4.83, 7.526, 5.67], [6.61, 5.366, 12.08], [5.638, 1.496, 11.007], [8.583, 3.682, 11.686], [3.028, 2.708, 5.941], [8.92, 8.832, 8.698], [9.19, 5.694, 8.91], [8.655, 2.882, 6.838], [9.059, 2.058, 9.272], [5.781, 7.798, 11.754], [1.903, 7.943, 14.606], [2.45, 1.678, 10.16], [8.91, 2.183, 10.939], [7.491, 9.409, 8.198], [9.236, 10.458, 5.111], [0.541, 7.594, 7.629], [0.941, 7.346, 10.5], [6.641, 9.567, 5.082], [3.904, 3.24, 8.29], [10.012, 4.357, 8.66], [6.698, 9.483, 9.636], [6.643, 8.289, 7.397], [3.759, 6.988, 9.412], [8.047, 5.154, 11.367], [5.266, 1.084, 15.447], [7.672, 0.173, 7.189], [0.113, 2.457, 11.073], [0.144, 10.117, 7.396], [0.609, 8.67, 5.227], [5.844, 3.1, 6.526], [0.024, 8.908, 8.477], [0.727, 7.261, 6.028], [7.322, 1.73, 5.003], [0.716, 7.422, 13.654], [2.397, 3.748, 11.658], [2.312, 6.685, 10.02], [1.306, 0.767, 5.471], [0.179, 10.134, 5.766], [5.494, 9.102, 10.661], [0.671, 2.4, 7.444], [8.963, 6.125, 12.252], [3.73, 6.478, 6.295], [7.495, 7.1, 5.268], [4.952, 1.309, 9.528], [7.357, 3.101, 5.909], [10.047, 4.206, 19.888], [2.314, 9.352, 17.639], [7.237, 6.053, 23.058], [0.892, 2.569, 19.44], [7.673, 6.085, 17.61], [8.385, 0.803, 23.486], [10.128, 0.729, 19.869], [8.711, 2.554, 21.673], [7.313, 0.822, 19.345], [10.14, 7.947, 19.727], [3.134, 4.299, 23.484], [0.737, 2.55, 21.48], [0.698, 7.802, 23.439], [0.979, -0.915, 19.36], [8.783, 0.814, 18.015], [8.386, 7.801, 23.486], [5.98, 2.672, 19.33], [5.985, 2.555, 21.474], [3.517, 7.774, 18.168], [3.606, 0.758, 17.712], [1.228, 5.907, 19.442], [7.237, 2.553, 23.06], [3.14, 7.806, 23.482], [5.944, 7.804, 23.427], [4.576, 7.805, 21.953], [3.389, 3.31, 14.035], [9.828, 7.804, 21.964], [3.139, 0.804, 23.482], [7.378, 4.368, 19.544], [3.456, 2.553, 21.665], [4.876, -0.969, 17.682], [9.903, 8.347, 13.85], [2.189, 7.778, 19.679], [3.461, 6.054, 21.673], [9.615, 4.578, 16.189], [4.576, 0.805, 21.953], [7.24, -0.948, 23.059], [0.695, 0.805, 23.441], [9.828, 0.804, 21.965], [1.99, 2.552, 23.063], [6.233, -0.999, 19.355], [4.916, 2.301, 17.619], [8.709, 6.056, 21.668], [5.94, 4.304, 23.43], [1.99, 6.053, 23.064], [5.987, 6.052, 21.472], [0.739, 6.056, 21.479], [4.897, 4.333, 19.83], [3.46, -0.944, 21.666], [7.915, 6.077, 14.759], [7.602, 9.298, 17.68], [1.994, -0.947, 23.065], [10.4, 0.632, 14.881], [6.204, 6.052, 19.36], [5.784, 4.174, 15.536], [9.982, 2.488, 17.949], [4.796, 0.784, 19.748], [0.692, 4.308, 23.431], [5.078, 6.476, 17.632], [8.382, 4.306, 23.483], [4.573, 4.303, 21.955], [6.351, 6.054, 15.977], [5.944, 0.806, 23.426], [4.799, 7.861, 19.806], [2.117, 0.976, 19.062], [8.887, 4.277, 18.166], [10.144, 7.594, 16.424], [8.712, -0.947, 21.674], [0.738, -0.948, 21.484], [5.987, -0.948, 21.473], [9.003, 7.773, 18.049], [9.824, 4.306, 21.959], [4.866, 2.7, 11.862], [2.058, 4.132, 19.279], [7.862, 7.747, 13.41], [8.767, 0.951, 14.095], [2.367, 1.167, 16.095], [7.896, 0.909, 16.16], [7.664, -0.576, 14.023], [6.391, 2.461, 15.934], [10.145, -0.718, 17.805], [2.127, 6.389, 17.513], [1.704, 4.102, 15.894], [7.351, 7.745, 19.606], [1.813, 2.355, 14.592], [10.154, 6.588, 9.857], [6.337, -0.787, 15.841], [5.912, 7.73, 14.994], [0.849, 9.396, 15.807], [10.241, 5.869, 18.131], [9.037, 1.119, 12.273], [9.134, 4.482, 13.937], [0.732, 5.606, 16.214], [7.371, 2.86, 17.61], [7.729, 2.627, 14.399], [0.182, 3.0, 14.11]]}, "notes_on_the_results": {"known_limit": "Where our DFT code holds a lanthanide's 4f shell in the core, it uses pslibrary's PAW files with an added f projector. That projector was set by agreement with VASP, so a repeat in VASP isn't wholly independent. "}, "run_times": ["melt and quench of 2 cells with the learned potential PET-MAD, 64 runs (168 atoms): 2,110 to 5,756 s each on 4 vCPUs (AMD EPYC, Intel Xeon).", "r²SCAN relaxation in our DFT code, 128 runs (168 atoms): 141 to 1,227 s each on 16 vCPUs (AMD EPYC, Intel Xeon).", "HSE06 single point in our DFT code, 4 runs (168 atoms): 643 to 1,823 s each on 16 vCPUs (AMD EPYC, Intel Xeon)."]}